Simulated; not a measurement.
{"formula": "Na2AgMnCl6", "space_group": "P1", "property": "band gap", "method": {"name": "HSE06, without phonons or spin–orbit coupling", "program": "dft", "known_error": "In our tests HSE06 and r²SCAN disagreed on which magnets are half-metals, as on Co₂MnSi and Co₂FeSi, and we have no test of one spin's gap against measurement."}, "notes": ["HSE06 exaggerates a metal's splitting of the spins, and can make a half-metal of one that really has no such gap, or no moments.", "The calculation keeps the crystal's symmetry, so it could miss a gap that needs orbitals or charges to order, or atoms to pair.", "The remaining notes are on the crystal's structure and ground state.", "r²SCAN+U can choose the wrong magnetic order, or give one to a crystal that really has none."], "caution": "The crystal's structure or ground state is in some doubt; see the notes after the results.", "values": {"band_gap_eV": 0.0, "gap_of_one_spin_eV": 5.05, "sizes_of_the_largest_moments_within_atomic_spheres_μB": {"Mn": 4.21, "Ag": 0.23}}, "structure": {"cell": {"a": 6.715, "b": 6.82, "c": 7.014, "alpha": 62.25, "beta": 61.77, "gamma": 59.23}, "sites": [["Na", "1a", 0, 0, 0], ["Na", "1a", 0.4965, 0.4896, 0.5135], ["Ag", "1a", 0.2053, 0.198, 0.3998], ["Mn", "1a", 0.7021, 0.6947, 0.9061], ["Cl", "1a", 0.0482, 0.8127, 0.6845], ["Cl", "1a", 0.353, 0.5781, 0.1485], ["Cl", "1a", 0.4487, 0.0522, 0.6695], ["Cl", "1a", 0.5731, 0.9242, 0.1657], ["Cl", "1a", 0.8331, 0.4406, 0.6707], ["Cl", "1a", 0.9353, 0.334, 0.1635]], "relaxed_in": "r²SCAN+U (U = 1.7 eV on Mn)", "starting_structure": "a calculated one from the Alexandria database"}, "ground_state": {"method": "r²SCAN+U", "program": "dft", "energy_above_hull_meV_per_atom": 13, "band_gap_eV": 0.0, "magnetic_order": "ferromagnetic"}, "notes_on_the_results": {"notes": ["The valence and conduction bands overlap, by at least 0.67 eV.", "It is a half-metal in HSE06: the minority spin has a gap of 5.05 eV, with the Fermi level about 1.0 eV above the gap's lower edge.", "In r²SCAN+U it is a half-metal too.", "The remaining notes are on the crystal's structure and ground state.", "The crystal comes out as a metal with its U, which suits insulators: a U favours moments, and an order of charges or orbitals that would open a gap can be missed."]}, "run_times": {"this_property": ["HSE06 single point with band energies, 2 runs (10 atoms, 4×4×4 k-mesh, bands at 7 k-points, spin-polarised): 76 to 87 s each on 16 vCPUs (Intel Xeon).", "PBEsol+U single point, 2 runs (10 atoms, 12 k-points, spin-polarised): 8 to 10 s each on 4 vCPUs (Intel Xeon).", "PBEsol+U search for the lowest filling of the orbitals (10 atoms, 12 k-points, spin-polarised, light settings): 12 s on 4 vCPUs (Intel Xeon).", "Together these used 45 vCPU-minutes."]}}